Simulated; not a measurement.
{"formula": "BSeF", "space_group": "C2/m", "property": "electric field gradients and quadrupole couplings", "method": {"name": "r²SCAN+rVV10", "program": "dft", "known_error": "In our tests on 74 crystals, 83 quadrupole couplings of various elements lay typically 10% from the measured ones, and within 25% four times in five, though small ones can be far off."}, "notes": ["The gradients are for atoms at rest. Vzz is the tensor's principal value of largest size. A coupling is the size of eQVzz/h, for the isotope's tabulated quadrupole moment Q (Stone, IAEA, INDC(NDS)-0833, 2021).", "The remaining notes are on the crystal's structure and ground state.", "The gap in r²SCAN+rVV10 is typically 20 to 30% too narrow, by our tests."], "values": {"sites": {"B": {"Vzz_1e21_V_per_m2": -0.67, "asymmetry": 0.26, "Vzz_axis": "towards a neighbouring F", "isotope": "11B", "quadrupole_coupling_size_MHz": 0.658, "highest_NQR_line_MHz": 0.333}, "Se": {"Vzz_1e21_V_per_m2": -13.2, "asymmetry": 0.75}, "F": {"Vzz_1e21_V_per_m2": 14.6, "asymmetry": 0.03}}}, "structure": {"cell": {"a": 11.81, "b": 3.273, "c": 5.052, "beta": 90.97}, "sites": [["B", "4i", 0.1597, 0, 0.4457], ["Se", "4i", 0.3286, 0, 0.2943], ["F", "4i", 0.074, 0, 0.2697]], "relaxed_in": "r²SCAN+rVV10", "starting_structure": "a calculated one from the Alexandria database"}, "ground_state": {"method": "r²SCAN+rVV10", "program": "dft", "energy_above_hull_meV_per_atom": 88, "magnetic_order": "none"}, "notes_on_the_results": {"notes": ["By Löwdin's projections, B's p orbital along the axis of Vzz holds 0.58 electrons, and the two across it 0.71 each on average. These counts move charge from anions to cations, so they compare only between sites with like neighbours, and to about 0.03 electron. In our tests an imbalance of under 0.2 electron followed the gradient poorly.", "The remaining notes are on the crystal's structure and ground state.", "The crystal's relaxation began in space group P-1 with 6 atoms in the primitive cell, and ended within 0.03 Å of the higher symmetry of space group C2/m."]}, "run_times": {"this_property": ["r²SCAN+rVV10 single point with electric field gradients (6 atoms, 384 k-points): 8 s on 16 vCPUs (Intel Xeon).", "r²SCAN+rVV10 single point (6 atoms, 384 k-points): 5 s on 16 vCPUs (Intel Xeon).", "Together these used 3.5 vCPU-minutes."]}}